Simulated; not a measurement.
{"fragment": "Ru(PF3)", "formula": "RuPF3", "covered_by": "P*, 6 in the cell, or 5.9 a nm²", "face": "Ru(0001)", "about": "Part of a network of reactions for the thermal atomic layer deposition of Ru on itself. The slab was cut from the crystal at rev-vdW-DF2's lattice (a = 2.711, c = 4.276 Å), and is 6.4 Å thick, with its lowest 50% of atoms held. In rev-vdW-DF2's tests of this slab with Cl, CO and an adatom, a finer k-mesh than the energies' moved an energy of adsorption by up to 0.01 eV (0.5%), a wider cell (where the site was the same) by 0.01 eV (0.6%), and more held layers by 0.07 eV (3.3%), where the percentages are of those energies' mean size.", "method": "Plane-wave PAW DFT in our DFT code. rev-vdW-DF2 made the structures and vibrations, from starts that learned potentials proposed, and r²SCAN+rVV10, optB88-vdW and RPBE are single points on those structures. optB88-vdW is close kin to rev-vdW-DF2, so their agreement shows little. RPBE has no dispersion, so it binds large fragments too weakly, to the slab and to each other. A star marks what is adsorbed. Energies are electronic, with no zero-point energy unless they say so. PET-MAD ran with D3 dispersion. The slab is Ru64, with its lowest 32 atoms held, in a cell of 1.02 nm² by 25 Å, with a dipole correction. Its k-mesh is 2×2 shifted for structures and 3×3 shifted for energies, which are extrapolated from a Gaussian smearing of 0.2 eV. Each energy had a search for lower electronic states. rev-vdW-DF2's also tested for a magnet, and the other methods have spin only where it found one. In a bond or a structure the slab's atoms are marked (s) and the layer's (l), and z is from the slab's highest atom under the layer alone. Atoms count as bonded within 1.22 times the sum of their covalent radii plus 0.1 Å, and hollows of different stacking aren't told apart. Wavenumbers are with the slab held still, so by the reduced mass the stretch of a bond to one of its atoms is too low, by up to about half where that atom is much the lighter. The layer is held still too, so the stretch of a heavy atom's bond to one of its light atoms can be several times too low. The layer serves as the surface. Its atoms stay near their places in the lowest arrangement found in which all touch the slab, and none of the slab's moves by over about 1.8 Å. Each energy is taken against that layer alone. Whatever the equation names is added to the whole layer. Whether such a layer would form, or last at a process's temperature, isn't tested here.", "the_layer_alone_in_rev-vdW-DF2": {"copies_by_their_bonds": {"P to 3 Ru": 6}}, "known_errors": ["Against 9 binding energies of H, O and small molecules on Ru, Rh and Ir, derived from measurements, the mean absolute error was 0.33 eV (29% of the mean size) in rev-vdW-DF2, 0.49 (43%) in r²SCAN+rVV10, 0.33 (29%) in optB88-vdW and 0.29 (25%) in RPBE. In rev-vdW-DF2, all of them were too strong. RPBE's error is mostly that of NH₃ and two alkanes, which it binds too weakly or not at all. In rev-vdW-DF2, 7 differences between them of over 0.2 eV (0.61 on average) were 25% off, and 100% had the right sign. So rev-vdW-DF2 missed our pass mark (0.2 eV and 25%, with differences under 50% off and 85% right in sign). Trends between faces are barely tested. No measured case had a halogen, a precursor or a large ligand, or was on Mo or a compound.", "In all 26 whole reactions that were checked against tabulated enthalpies (of metal halides, carbonyls and RuO₄), all four methods put the way from the gaseous precursor to the film too far uphill, by a mean 1.6 to 1.9 eV a molecule (47% to 57% of the mean size). Their spread doesn't show this error, and how it's shared among the steps is unknown.", "That check is of clean faces. Among spectators only two values were checked, water's binding among O on Ru and CO's barrier to burning among O on Rh (with 0.44 of a layer, against the measured 0.5), and the mean absolute error was 0.18 eV (20% of the mean size) in rev-vdW-DF2, 0.33 (37%) in r²SCAN+rVV10, 0.18 (21%) in optB88-vdW and 0.27 (30%) in RPBE. These are too few for a pass.", "A lower arrangement may exist. A fragment that is no step's reactant has seldom had such a start.", "Of 161 random states and tops on covered faces, a search twice as long from another seed found one lower by over 0.1 eV for 29 (18%), by 1.12 eV at most, and only a higher one for 25. It found one for 1 of the 2 that had none.", "In 14 random cases with no spin in the narrower cells, VASP's r²SCAN+rVV10 gave the saddles' heights over their two ends within 0.008 eV of this program's on average (1.0% of their mean size), and 0.04 eV at worst."], "search": "The learned potential PET-MAD relaxed 112 starts, and then 96 changes to the lowest. Another learned potential relaxed the lowest again, with more starts. DFT relaxed 5 of the proposed structures.", "reaction": "Ru(solid) + 3 HF(g) + PH3(g) → Ru(PF3)* + 3 H2(g)", "its_energy_eV": {"covered": {"rev-vdW-DF2": -2.67, "r²SCAN+rVV10": -3.07, "optB88-vdW": -2.79, "RPBE": -2.03, "range": "1.04 eV, 39% of their mean size (0.40 eV without RPBE)", "signs": "agree"}, "clean": {"rev-vdW-DF2": -1.83, "r²SCAN+rVV10": -2.26, "optB88-vdW": -2.04, "RPBE": -0.86}}, "rise_from_the_clean_face_eV": {"rev-vdW-DF2": -0.83, "r²SCAN+rVV10": -0.8, "optB88-vdW": -0.75, "RPBE": -1.17, "range": "0.42 eV, 47% of their mean size (0.08 eV without RPBE)", "signs": "agree"}, "in_rev-vdW-DF2": {"bonded": "Ru to 3 P and 3 Ru", "bonded_on_the_clean_face": "Ru to 3 Ru; P to 1 Ru", "bonds_to_the_slab_Å": {"Ru1–P(l)": [2.34, 2.37, 2.4], "Ru1–Ru(s)": [2.71, 2.74, 2.77]}, "own_bonds_Å": {"Ru1–P3": 2.23, "F2–P3": 1.58, "P3–F4": 1.57, "P3–F5": 1.57}, "bader_charge_e": 0.11, "bader_charges_e": {"Ru1": 0.09, "F2": -0.79, "P3": 2.39, "F4": -0.79, "F5": -0.79}, "work_function_eV": {"the_layer_alone": 5.46, "with_it": 5.45}, "wavenumbers_cm-1": "22 24 25 117 141 147 192 200 268 346 347 487 827 836 837", "structure_Å": "Ru1 0.00 0.00 2.09; F2 1.59 0.11 4.97; P3 0.16 0.07 4.31; F4 -0.45 -1.11 5.16; F5 -0.48 1.28 5.09; Ru(s) -1.37 -0.88 -0.16; Ru(s) -0.14 1.49 -0.17; Ru(s) 1.31 -0.78 -0.19; P(l) 1.22 2.01 1.60; P(l) 0.93 -2.13 1.62; P(l) -2.29 0.19 1.65"}, "doubts": ["Some of these results are doubtful; see the notes after them."], "notes_on_the_results": {"doubts": ["Ru(PF3)* moves distant atoms of the slab or the layer by up to 1.05 Å, so its energy may include a change of the face itself.", "Ru(PF3)* on the clean face has a ligand that touches its Ru only by another atom than the usual P, which is 3.43 Å away.", "Ru(PF3)* on the clean face is 0.45 eV higher in rev-vdW-DF2 in the lowest pose found with no bond past the usual limit."]}, "run_times": ["a search for a fragment's layers with the learned potential PET-MAD (82 atoms): 974 s on 16 vCPUs (AMD EPYC).", "anneals by molecular dynamics, and relaxations with a learned potential, and not DFT (70 atoms): 87 s on one shared H100.", "relaxations with a learned potential, and not DFT, 2 runs (70 to 75 atoms): 1 to 31 s each on one shared H100.", "rev-vdW-DF2 relaxation of a slab in our DFT code, 10 runs (70 to 75 atoms): 26 to 285 s each on 16 vCPUs (AMD EPYC, Intel Xeon).", "rev-vdW-DF2 single point on a slab in our DFT code, with a search for lower electronic states, 4 runs (70 to 75 atoms): 24 to 402 s each on 16 vCPUs (AMD EPYC).", "a search for a fragment's poses with the learned potential PET-MAD (75 atoms): 695 s on 16 vCPUs (Intel Xeon).", "r²SCAN+rVV10 single point on a slab in our DFT code, with a search for lower electronic states, 2 runs (70 to 75 atoms): 138 to 166 s each on 16 vCPUs (AMD EPYC).", "optB88-vdW single point on a slab in our DFT code, with a search for lower electronic states, 2 runs (70 to 75 atoms): 103 to 161 s each on 16 vCPUs (Intel Xeon).", "RPBE single point on a slab in our DFT code, with a search for lower electronic states, 2 runs (70 to 75 atoms): 71 to 182 s each on 16 vCPUs (Intel Xeon).", "rev-vdW-DF2 force constants of an adsorbate by finite differences in our DFT code (75 atoms): 387 s on 16 vCPUs (AMD EPYC)."]}